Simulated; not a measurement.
{"formula": "Tl2VF6", "space_group": "C2/m", "property": "band gap", "method": {"name": "HSE06, without phonons or spin–orbit coupling, but for the values that name the coupling", "program": "dft", "known_error": "In our tests on 44 magnetic insulators of 3d metals, HSE06 missed the measured gap, mostly an edge of absorption, by 0.7 eV on average, and was usually too wide."}, "notes": ["The least direct gap is taken within one spin.", "Excitations within a partly filled d shell can absorb light far below this gap.", "That is with the moments along c, and is only an estimate, since a magnet's band edges may be other states in the two methods.", "Coordinates of k are in the reciprocal axes of the conventional cell.", "The remaining notes are on the crystal's structure and ground state.", "r²SCAN+U can choose the wrong magnetic order, or give one to a crystal that really has none.", "A U can give moments to a compound with one d electron that really has none, as it does the metal SrVO₃, and VO₂, whose ions really pair."], "caution": "The crystal's structure or ground state is in some doubt; see the notes after the results.", "values": {"band_gap_eV": 3.05, "gap_type": "indirect", "valence_top_at": "zone-boundary point k = (1, 0, 0.5)", "conduction_bottom_at": "zone-boundary point k = (0, 0, 0.5)", "least_direct_gap_eV": 3.12, "least_direct_gap_at": "zone-boundary point k = (1, 0, 0.5)", "band_gap_with_spin_orbit_eV": 3.05, "sizes_of_the_largest_moments_within_atomic_spheres_μB": {"V": 0.78}}, "structure": {"cell": {"a": 10.049, "b": 5.974, "c": 4.767, "beta": 90}, "sites": [["Tl", "4i", 0.3379, 0, 0.6977], ["V", "2a", 0, 0, 0], ["F", "4i", 0.1429, 0, 0.2314], ["F", "8j", 0.084, 0.2261, 0.7923]], "relaxed_in": "r²SCAN+U (U = 1 eV on V)", "starting_structure": "a calculated one from the Open Quantum Materials Database"}, "ground_state": {"method": "r²SCAN+U", "program": "dft", "energy_above_hull_meV_per_atom": 0, "band_gap_eV": 1.31, "band_gap_with_spin_orbit_eV": 1.3, "magnetic_order": "ferromagnetic", "kind_of_order_is_decided_in_this_method": false}, "notes_on_the_results": {"notes": ["Both edges belong to the majority spin.", "Spin–orbit coupling doesn't change the gap in r²SCAN+U on this structure, and so is taken not to change HSE06's.", "The remaining notes are on the crystal's structure and ground state.", "The magnetic order is undecided, since the lowest states are too close to rank with confidence.", "The gap depends on the order: in r²SCAN+U and on the same k-points, another state, with opposed spins and no net moment, has a gap that is 0.10 eV wider."]}, "run_times": {"this_property": ["HSE06 single point with band energies (9 atoms, 50 k-points, bands at 4 k-points, spin-polarised): 29 s on 16 vCPUs (Intel Xeon)."]}}